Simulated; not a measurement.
{"material": "amorphous Hf₈₉Al₁₁ oxynitride with 5% N", "nominal_atomic_percent": {"Al": 3.8, "Hf": 30.72, "N": 3.27, "O": 62.21}, "how_its_cells_were_made": "The learned potential PET-MAD-S 1.6 cooled 6 melts of about 100 atoms (starting temperature 4100 to 4500 K) at 90 to 290 K/ps, with its pressure corrected to DFT's, to 45% of their starting temperature, and then to 300 K in a few ps. VASP, in r²SCAN+rVV10 without spin, then relaxed each glass's atoms and volume at 0 K. Springs kept the hot anions from pairing. So fast a quench leaves more disorder than a real glass has, and the composition may really crystallise or unmix.", "cell": "Number 5 of 6. One cell's values scatter about the glass's.", "atoms_in_the_cell": {"Al": 4, "Hf": 31, "N": 4, "O": 62}, "structure": {"method": "A learned potential's quench, last relaxed in r²SCAN+rVV10 by our DFT code.", "cubic_cell_side_angstrom": 10.757, "positions_angstrom": {"Al": [[0.67, 2.06, 4.89], [7.1, 10.35, 3.12], [8.1, 1.88, 2.08], [10.02, 10.52, 3.21]], "Hf": [[8.38, 1.9, 7.87], [0.16, 8.02, 1.0], [2.02, 8.14, 3.94], [0.97, 3.02, 1.11], [2.8, 5.74, 0.87], [10.66, 7.14, 6.36], [8.35, 7.37, 3.95], [3.82, 3.2, 9.45], [7.65, 9.43, 6.69], [0.29, 10.41, 6.72], [4.91, 8.4, 0.86], [8.76, 5.41, 1.36], [1.78, 7.86, 9.02], [5.33, 5.98, 3.88], [6.0, 4.33, 0.88], [6.28, 1.42, 5.38], [9.67, 4.35, 6.6], [5.1, 0.88, 0.87], [2.43, 0.07, 9.89], [10.24, 0.65, 10.51], [2.39, 0.26, 2.47], [3.31, 2.03, 6.54], [6.32, 4.42, 7.12], [8.16, 6.71, 9.19], [4.94, 9.26, 4.75], [3.4, 3.36, 3.54], [2.55, 5.14, 6.41], [4.92, 10.47, 8.08], [7.56, 9.8, 10.41], [0.3, 5.11, 3.6], [4.65, 7.13, 8.13]], "N": [[2.06, 4.53, 2.42], [0.59, 5.3, 7.04], [6.79, 10.18, 4.98], [5.49, 10.25, 10.08]], "O": [[9.12, 10.72, 7.06], [9.09, 6.31, 7.55], [3.89, 7.55, 4.51], [8.42, 0.79, 9.61], [3.15, 9.38, 8.55], [3.47, 1.11, 8.38], [6.71, 0.52, 7.42], [7.39, 5.39, 10.62], [1.53, 1.96, 3.19], [1.3, 6.61, 10.52], [4.55, 6.68, 1.83], [3.47, 10.07, 0.97], [7.49, 2.74, 6.16], [2.71, 7.04, 7.4], [9.98, 6.8, 2.59], [0.7, 9.57, 2.65], [5.69, 2.6, 10.75], [8.93, 8.27, 5.72], [10.27, 4.23, 1.93], [3.41, 1.69, 10.71], [6.48, 5.19, 5.33], [3.09, 9.89, 3.95], [4.47, 0.22, 6.06], [7.84, 8.68, 8.7], [2.13, 3.28, 5.27], [4.45, 5.35, 7.27], [6.41, 7.71, 4.37], [9.5, 5.91, 4.95], [8.14, 3.95, 8.15], [0.68, 0.37, 8.84], [7.38, 5.99, 2.68], [1.38, 6.39, 4.82], [4.65, 2.54, 5.06], [5.51, 9.62, 2.61], [5.48, 8.7, 7.04], [8.63, 9.35, 3.13], [1.88, 7.35, 2.08], [7.21, 1.43, 3.54], [9.66, 1.07, 2.04], [1.28, 9.18, 10.5], [3.9, 7.43, 10.03], [2.12, 3.99, 10.57], [2.69, 3.55, 7.77], [1.65, 0.99, 6.11], [6.42, 6.22, 8.31], [9.49, 9.55, 0.41], [4.44, 4.88, 10.45], [4.03, 1.5, 2.55], [9.5, 6.82, 0.01], [5.22, 2.88, 7.84], [1.27, 0.89, 0.79], [6.8, 8.1, 0.43], [10.3, 2.61, 10.57], [3.76, 5.04, 4.69], [0.84, 8.86, 5.45], [5.08, 4.21, 2.65], [10.41, 3.54, 4.69], [10.11, 2.43, 7.1], [7.78, 3.49, 1.56], [0.26, 8.51, 7.9], [7.16, 0.44, 1.33], [10.41, 0.54, 4.74]]}}, "density": {"method": "The volume that VASP's r²SCAN+rVV10 gave after the learned potential's quench.", "known_error": "It was 4% from the measured density (root mean square) in 45 oxide glasses and dense films.", "g_per_cm3": 8.92}, "thermal_conductivity": {"method": "Calculated by the harmonic theory of Allen and Feldman, in r²SCAN+rVV10 without spin, by our plane-wave PAW DFT code. That relaxed the cell's atoms again at its volume, to 0.003 eV/Å, and found its force constants by perturbation theory, at 500 eV and Γ. They were interpolated to 4×4×4 wavevectors, with the long-ranged forces of the Born charges. A mode's diffusivity sums its couplings to the others by the heat flux, and we gave that sum's delta function a Gaussian's standard deviation of 1.2 meV, which is four spacings of the lower half of the modes. The modes have Bose–Einstein statistics, and the structure is frozen at every temperature. Anharmonicity, the long free paths of sound waves, any electrons' heat and a film's interfaces are left out.", "known_error": "It usually reads low, and it failed its check on films. For about 55 bulk oxide glasses at room temperature, it gave a median 0.8 of the measured value, and 0.65 to 1.1 for eight in ten. About a quarter of those were measured as diffusivities, which we multiplied by our own heat capacities. For 19 oxide and nitride films the median was 0.8 too, but that range was 0.5 to 1.6, and it predicted the changes between one laboratory's films no better than assuming none. In–Zn and In–Ga–Zn oxides read 0.45 to 0.75, and no oxide of Hf or Zr could be checked. Other temperatures are nearly unchecked, and the cold values can be much lower still, as Si₃N₄'s was at 100 K.", "at_300_k_w_per_m_k": 0.817, "along_x_y_and_z_at_300_k_w_per_m_k": [0.874, 0.826, 0.752], "by_temperature_w_per_m_k": {"100 K": 0.385, "150 K": 0.539, "200 K": 0.66, "250 K": 0.751, "300 K": 0.817, "400 K": 0.901, "500 K": 0.948, "600 K": 0.976}}, "dielectric_response": {"method": "Perturbation theory in r²SCAN+rVV10 by our DFT code, on a shifted 2×2×2 mesh, with the ions' part from the harmonic modes at Γ. One soft mode can dominate that part in a cell.", "known_error": "These weren't themselves checked against measurements. In 356 oxide cells both constants were a median 2% above those of a method in VASP, whose static constant erred by about 25% against measured oxides. That one was 1.6 to 1.8 times too high for five of nine films with much La or Zr, and only 0.4 to 0.6 of the four highest measured constants, those of Nb₂O₅, SrTa₂O₆, LaLuO₃ and a bismuth borate.", "electronic_dielectric_constant": 4.38, "static_dielectric_constant": 17.5, "mean_born_charges_e": {"Al": 3.02, "Hf": 4.93, "N": -3.14, "O": -2.46}}, "notes_on_the_results": {"remarks": ["1 of the 6 melts showed Bragg peaks at first, and ended amorphous only when cooled again, faster."]}, "run_times": ["r²SCAN+rVV10 relaxation, perturbation theory with a field and Allen–Feldman sums in our DFT code (101 atoms): 890 s on 16 vCPUs (AMD EPYC)."]}